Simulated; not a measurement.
{"material": "amorphous Cu₅₆Y₂₁Si₁₅Al₈", "nominal_atomic_percent": {"Al": 8.0, "Cu": 56.0, "Si": 15.0, "Y": 21.0}, "how_its_cells_were_made": "The learned potential PET-MAD-S 1.6 cooled 6 melts of about 100 atoms (starting temperature 1800 to 2100 K) at 20 to 23 K/ps, with its pressure corrected to DFT's, to 45% of their starting temperature, and then to 300 K in a few ps. VASP, in r²SCAN at one k-point, without spin, then relaxed each glass's atoms and volume at 0 K. So fast a quench leaves more disorder than a real glass has, and the composition may really crystallise or unmix.", "cell": "Number 3 of 6. One cell's values scatter about the glass's.", "atoms_in_the_cell": {"Al": 8, "Cu": 55, "Si": 15, "Y": 21}, "structure": {"method": "A learned potential's quench, relaxed in r²SCAN by VASP.", "cubic_cell_side_angstrom": 11.733, "positions_angstrom": {"Al": [[5.5, 5.28, 4.61], [10.61, 10.6, 4.24], [11.39, 6.53, 0.82], [3.95, 9.18, 5.08], [8.43, 8.7, 4.51], [8.0, 3.51, 1.84], [8.4, 6.39, 8.2], [7.63, 0.8, 6.22]], "Cu": [[5.25, 4.76, 7.08], [6.01, 6.92, 8.08], [3.1, 9.22, 2.84], [5.83, 1.1, 4.63], [6.46, 10.22, 5.63], [5.92, 10.81, 11.16], [4.44, 7.11, 3.54], [11.47, 4.9, 10.77], [9.35, 11.68, 2.17], [8.17, 1.98, 3.99], [4.42, 11.51, 6.26], [9.14, 10.35, 6.31], [5.8, 3.19, 3.13], [8.32, 1.73, 8.38], [4.74, 11.02, 3.72], [8.38, 10.98, 11.63], [6.55, 3.1, 5.76], [9.08, 1.71, 0.48], [7.73, 8.35, 6.86], [5.49, 4.92, 9.67], [7.36, 5.75, 6.06], [4.31, 10.86, 8.69], [7.3, 6.76, 3.48], [10.11, 10.86, 8.5], [10.04, 1.14, 10.02], [10.92, 8.17, 4.65], [8.05, 11.17, 4.09], [10.86, 11.31, 11.73], [0.01, 7.52, 10.28], [7.59, 8.7, 11.25], [8.5, 6.39, 0.97], [0.61, 2.0, 6.2], [6.21, 3.04, 11.51], [7.8, 4.35, 4.12], [9.4, 7.05, 10.47], [0.2, 6.18, 5.83], [1.12, 5.86, 8.49], [0.72, 4.01, 4.5], [4.06, 3.21, 1.14], [0.1, 11.18, 6.5], [3.01, 1.2, 9.5], [3.96, 1.48, 2.85], [1.46, 8.75, 5.25], [4.69, 1.2, 11.34], [10.01, 4.42, 0.97], [3.75, 4.71, 3.04], [3.27, 4.29, 8.38], [5.9, 7.68, 5.4], [9.46, 6.82, 5.99], [0.58, 9.21, 3.02], [7.39, 4.05, 7.86], [0.64, 4.22, 1.47], [4.05, 11.06, 1.38], [10.01, 0.92, 5.41], [2.53, 9.73, 7.23]], "Si": [[3.48, 10.99, 10.88], [0.04, 11.26, 2.06], [5.15, 9.06, 7.34], [10.62, 5.65, 8.8], [2.47, 0.6, 7.26], [7.4, 1.15, 10.53], [10.06, 9.45, 10.4], [11.16, 2.67, 11.59], [2.13, 3.03, 2.87], [3.87, 3.28, 10.52], [10.53, 1.22, 7.69], [7.03, 6.61, 10.4], [1.99, 8.05, 9.14], [3.7, 7.46, 1.32], [1.4, 4.34, 6.69]], "Y": [[1.64, 6.54, 3.29], [0.8, 2.86, 9.06], [1.99, 11.62, 4.22], [1.52, 9.16, 0.41], [0.97, 10.89, 9.38], [11.16, 8.37, 7.55], [6.58, 0.78, 1.77], [10.89, 2.18, 2.95], [9.75, 8.95, 1.62], [6.14, 9.08, 2.21], [2.45, 5.68, 11.14], [3.56, 2.87, 5.45], [3.25, 6.75, 6.76], [10.01, 5.78, 3.44], [9.91, 3.84, 6.46], [8.6, 4.01, 10.33], [5.84, 5.56, 1.17], [4.65, 8.33, 10.27], [5.49, 1.98, 8.37], [7.41, 10.41, 8.76], [1.87, 1.33, 0.53]]}}, "density": {"method": "The volume that VASP's r²SCAN gave after the learned potential's quench.", "known_error": "Against 31 measured amorphous metals it was 3% high on average, and its root-mean-square error in a change was 9%.", "g_per_cm3": 6.17}, "resistivity": {"method": "Calculated by the Kubo–Greenwood formula, in r²SCAN without spin, by our plane-wave PAW DFT code, at 500 eV on a shifted 3×3×3 mesh. The formula's delta function is broadened to a half-width of 0.1 eV at 1/e of its height. The conductivity is averaged over the axes. The structure is VASP's relaxed one, with no thermal motion, so the temperature enters only by the Fermi function. Spin–orbit coupling, localisation beyond the cell, and a real sample's impurities, voids and surfaces are left out.", "known_error": "It narrowly missed our bar on 93 measured amorphous metals with under 40% of Mn, Fe and Co. It was about 10% low on average, and the root-mean-square error of the logarithm was 26% (32% among films), against 53% for one constant. By a split made afterwards, the 71 that are based on transition metals give 21% against 28%, with 83% of clearly different pairs in the right order, where our bar is 85%. All ten that measure over 300 µΩ cm came out at 0.4 to 0.7 of that. Only one of the 93 held nitrogen, and none was a boride or phosphide of an early transition metal.", "at_300_k_microohm_cm": 175.0, "at_other_broadenings_microohm_cm": {"0.05 eV": 182.0, "0.2 eV": 182.0, "0.4 eV": 173.0}, "notes_on_the_results": {"cautions": ["Among the checked alloys that were calculated at 100 to 200 µΩ cm, one constant did as well as this method (22%), so a small difference from another such alloy may not be real."]}}, "density_of_states": {"method": "Our sums over the same levels, in r²SCAN without spin, by our plane-wave PAW DFT code, each broadened by exp(−x²/s²) with s = 0.15 eV, and counting both spins.", "known_error": "It wasn't checked against measurements. A measured Sommerfeld coefficient is larger than the bare one, by the electrons' coupling to vibrations and spins.", "at_the_fermi_level_per_ev_and_atom": 0.42}, "run_times": ["r²SCAN ground state and Kubo–Greenwood sums in our DFT code (99 atoms): 230 s on 16 vCPUs (AMD EPYC)."]}